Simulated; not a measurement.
{"formula": "TlZnInI4", "space_group": "P2_1/m", "property": "relaxed structure and formation energy", "method": {"name": "r²SCAN+rVV10", "program": "our DFT code"}, "notes": ["A learned potential took the relaxation's first steps, and DFT finished it. No distortion of lower symmetry was looked for, except any that an order of spins or orbitals brings, so the crystal may be unstable against one.", "The values with spin–orbit coupling rest on a further run, with no atom moved. All the others leave it out. In our tests on six compounds, our DFT code and VASP differed by 0.01 eV per atom on average in the coupling's effect on the formation energy.", "The hull is built from a list of measured and predicted phases of these elements, in the same method. Most of those were relaxed by a learned potential and then loosely by DFT, which in a few left the potential's cell as it was.", "Without spin–orbit coupling, which lowers free atoms of Tl, Pb, Bi and Po, the cohesive energy is too high.", "A label such as I1 counts that element's sites, in the structure's order.", "Our list of phases has no other structure of this formula, so none was compared.", "Without spin–orbit coupling, the gap in r²SCAN+rVV10 of a halide of Tl or Pb is typically about 10% too narrow.", "With spin–orbit coupling a gap in r²SCAN+rVV10 is usually too narrow, so it needn't be nearer the real one than the gap without."], "values": {"formation_energy_eV_per_atom": -0.636, "energy_above_hull_meV_per_atom": 13, "cohesive_energy_eV_per_atom": 2.42, "band_gap_eV": 2.67, "gap_is_direct": false, "least_direct_gap_eV": 2.73, "density_g_per_cm3": 5.54, "volume_Å3_per_atom": 38.21, "magnetic_order": "none", "formation_energy_with_spin_orbit_eV_per_atom": -0.599, "band_gap_with_spin_orbit_eV": 2.45, "least_direct_gap_with_spin_orbit_eV": 2.49, "dimensions_of_bonding": 3, "is_polar": false, "nearest_neighbours_Å": {"Zn–I": 2.59, "Tl–I": 3.42, "In–I": 3.45}, "neighbours": {"Tl": "6 I at 3.42 to 3.59 Å [distorted TlI₆ trigonal prism; 2 more I at 4.14 Å]", "Zn": "4 I (1 at 2.59, 1 at 2.60 and 2 at 2.62 Å) [ZnI₄ tetrahedron, angles 101 to 116°]", "In": "8 I (6 at 3.45 to 3.55 and 2 at 4.13 Å) and 1 Zn at 4.10 Å [1 more I at 4.83 Å]", "I1": "1 Zn at 2.59 Å, 1 Tl at 3.42 Å and 3 In (1 at 3.49 and 2 at 4.13 Å)", "I2": "1 Zn at 2.60 Å, 1 Tl at 3.48 Å and 1 In at 3.55 Å", "I3": "1 Zn at 2.62 Å, 2 In at 3.45 and 3.47 Å and 2 Tl at 3.56 and 3.59 Å"}, "lowest_mixture_of_other_formulas": [{"formula": "Tl4ZnI6", "space_group": "Ama2", "share_of_atoms": 0.393, "formation_energy_eV_per_atom": -0.722, "structure_is_by_analogy": true}, {"formula": "ZnI2", "space_group": "I4_1/acd", "share_of_atoms": 0.321, "formation_energy_eV_per_atom": -0.673, "structure_is_from": "the Materials Project"}, {"formula": "InI", "space_group": "Cmcm", "share_of_atoms": 0.286, "formation_energy_eV_per_atom": -0.522, "structure_is_from": "the Materials Project"}], "energy_above_that_mixture_meV_per_atom": 13}, "structure": {"cell": {"a": 7.537, "b": 7.87, "c": 9.511, "beta": 108.51}, "sites": [["Tl", "2e", 0.2175, 0.25, 0.0495], ["Zn", "2e", 0.7811, 0.25, 0.2047], ["In", "2e", 0.2514, 0.25, 0.57], ["I", "2e", 0.5757, 0.25, 0.3773], ["I", "2e", 0.6023, 0.25, 0.9219], ["I", "4f", -0.0153, 0.0061, 0.7284]], "relaxed_in": "r²SCAN+rVV10", "before_relaxation": {"source": "a calculated one from the Alexandria database", "space_group": "P2_1/m", "cell": {"a": 7.943, "b": 8.131, "c": 9.491, "beta": 107.76}, "sites": [["Tl", "2e", 0.2332, 0.25, 0.0573], ["Zn", "2e", 0.7723, 0.25, 0.201], ["In", "2e", 0.2411, 0.25, 0.5632], ["I", "2e", 0.5798, 0.25, 0.3821], ["I", "2e", 0.5917, 0.25, 0.9185], ["I", "4f", 0.0034, 0.0023, 0.7367]]}}, "notes_on_the_results": {"notes": ["Through its 6 I, Tl shares faces with 2 In, edges with 2 Tl and 2 Zn, and corners with 2 Zn and 6 In. Through its 4 I, Zn shares edges with 2 Tl and 3 In, and corners with 2 Tl and 2 In. Through its 8 I, In shares faces with 2 Tl, edges with 3 Zn and 4 In, and corners with 6 Tl, 2 Zn and 2 In.", "The formation energy is relative to hcp Tl, hcp Zn, fcc In and solid I₂.", "No moments survive from a start with parallel spins.", "The band gap is indirect, from the zone-boundary point k = (0.5, 0, 0) to a point near k = (0.26, 0, −0.25). The least direct gap lies at the zone-boundary point k = (0.5, 0, 0). Here k is in the reciprocal axes of the conventional cell."], "on_the_method": {"known_error": "On compounds with a large volume per atom in our tests, it missed measured formation enthalpies by 0.06 eV per atom and volumes by 1.7% on average. Its competing phases and elements may have used any of our builds. Put on one zero, their energies agreed within 0.13 meV per atom in nine of ten, but about one magnetic run in fifty ended in another state."}}, "run_times": {"relaxation_and_ground_state": ["The learned potential PET-MAD, first guess at the structure, which DFT may not use (14 atoms): 9 s on 4 vCPUs (AMD EPYC).", "Our DFT code, r²SCAN+rVV10 single point (14 atoms, 3×3×3 k-mesh, spin-polarised): 14 s on 16 vCPUs (Intel Xeon).", "Our DFT code, r²SCAN+rVV10 single point (14 atoms, 18 k-points): 20 s on 4 vCPUs (Intel Xeon).", "Our DFT code, r²SCAN+rVV10 relaxation, 2 runs (14 atoms): 15 s (80 k-points, 2 steps) and 24 s (3×3×3 k-mesh, 8 steps) on 16 vCPUs (Intel Xeon).", "Our DFT code, r²SCAN+rVV10 single point with band energies, 3 runs (14 atoms, 3×3×3 k-mesh): from 13 s (bands at 10 k-points) to 23 s (bands at 56 k-points) on 16 vCPUs (Intel Xeon), summing to 53 s.", "Our DFT code, r²SCAN+rVV10+SOC single point with band energies, 2 runs (14 atoms, 18 k-points): 26 s (with a search for the band edges over many further k-points) and 28 s (bands at 12 k-points) on 16 vCPUs (Intel Xeon).", "Together these used 45 vCPU-minutes."]}}